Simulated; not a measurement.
{"step": "WOF4* → WOF3* + F*", "covered_by": "F*, 18 in the cell, or 14.5 a nm²", "face": "tetragonal WSi₂(112)", "about": "Part of a network of reactions for the thermal atomic layer deposition of WSi2 on itself. The slab was cut from the crystal at rev-vdW-DF2's lattice (a = 3.226, c = 7.858 Å), and is 8.4 Å thick, with its lowest 57% of atoms held and Si outermost. In rev-vdW-DF2 it had the lowest surface energy of 19 endings of 9 low-index faces that aren't polar, each in its smallest cell, at chemical potentials midway between those of the film's equilibria with its two neighbouring solids. In rev-vdW-DF2's tests of this slab with Cl, CO and an adatom, a finer k-mesh than the energies' moved an energy of adsorption by up to 0.005 eV (0.3%), a wider cell (where the site was the same) by 0.04 eV (2.4%), and more held layers by 0.09 eV (5.5%), where the percentages are of those energies' mean size. Its outer atoms shift off their symmetric places, in patterns that lie within 0.02 eV a cell of one another. The film is taken to be this form of the crystal, though it may grow in another, or be amorphous.", "method": "Plane-wave PAW DFT in our DFT code. rev-vdW-DF2 made the structures and vibrations, from starts that learned potentials proposed, and r²SCAN+rVV10, optB88-vdW and RPBE are single points on those structures. optB88-vdW is close kin to rev-vdW-DF2, so their agreement shows little. RPBE has no dispersion, so it binds large fragments too weakly, to the slab and to each other. A star marks what is adsorbed. Energies are electronic, with no zero-point energy unless they say so. PET-MAD ran with D3 dispersion. The slab is W24Si60, with its lowest 48 atoms held, in a cell of 1.24 nm² by 27.5 Å, with a dipole correction. Its k-mesh is 2×2 shifted for structures and 3×3 for energies, which are extrapolated from a Gaussian smearing of 0.2 eV. Each energy had a search for lower electronic states. rev-vdW-DF2's also tested for a magnet, and the other methods have spin only where it found one. In a bond or a structure the slab's atoms are marked (s) and the layer's (l), and z is from the slab's highest atom under the layer alone. Atoms count as bonded within 1.22 times the sum of their covalent radii plus 0.1 Å, and hollows of different stacking aren't told apart. Wavenumbers are with the slab held still, so by the reduced mass the stretch of a bond to one of its atoms is too low, by up to about half where that atom is much the lighter. The layer is held still too, so the stretch of a heavy atom's bond to one of its light atoms can be several times too low. The layer's copies are spectators, and whatever the equation names is added to them. Every structure has that same count, which stay whole on the slab but are arranged anew, and its energy is taken against the layer alone, as its own search arranged it, which needn't be the lowest way. What is added can squeeze the spectators into the rest of a small cell, which can cost more than on a wide face at this coverage. Only a metal atom that is added, bare or in a complex, may bond to spectators, and not if one of its ligands is their like. Any other bond to one counts as another species, and so as another step. Whether such a layer would form, or last at a process's temperature, isn't tested here. Each reactant and product is at its lowest found, in a cell of its own with the whole layer. But WOF4* was sought by landing the free molecule, so a lower form may lie behind a barrier. A path may pass through such a form, and the values still count from the given one.", "the_layer_alone_in_rev-vdW-DF2": {"copies_by_their_bonds": {"F to 1 Si": 12, "F to 1 Si and 1 W": 4, "F to 2 Si": 2}, "it_rebuilds_the_face": "It moves atoms of the slab by up to about 1.5 Å."}, "search": "The learned potential PET-MAD began 18 scans and 40 guesses with the bonds half made, tried tops in 112 further arrangements of the spectators, and refined the lowest. DFT tried 2 of its lowest paths, and a lower one may exist. Moves between sites, of the spectators too, are taken to be faster than the step.", "known_errors": ["Against 15 barriers of small molecules on Ru, Rh, Ir and NiAl, derived from measurements (three are those of functionals that match molecular beams, one of them RPBE), the mean absolute error was 0.41 eV (46% of the mean size) in rev-vdW-DF2, 0.50 (55%) in r²SCAN+rVV10, 0.35 (39%) in optB88-vdW and 0.16 (18%) in RPBE. On average rev-vdW-DF2 put the 7 from the gas 0.56 eV (77%) too low, the 5 splittings on the surface 0.29 eV (31%) too low and the 3 recombinations 0.28 eV (22%) too high. In rev-vdW-DF2, 29 differences between them of over 0.2 eV (0.87 on average) were 58% off, and 86% had the right sign. So rev-vdW-DF2 missed our pass mark (0.2 eV and 25%, with differences under 50% off and 85% right in sign). RPBE met it. Trends between faces are barely tested. No measured case had a halogen, a precursor or a large ligand, or was on Mo or a silicide.", "In all 26 whole reactions that were checked against tabulated enthalpies (of metal halides, carbonyls and RuO₄), all four methods put the way from the gaseous precursor to the film too far uphill, by a mean 1.6 to 1.9 eV a molecule (47% to 57% of the mean size). Their spread doesn't show this error, and how it's shared among the steps is unknown.", "That check is of clean faces. Among spectators only two values were checked, water's binding among O on Ru and CO's barrier to burning among O on Rh (with 0.44 of a layer, against the measured 0.5), and the mean absolute error was 0.18 eV (20% of the mean size) in rev-vdW-DF2, 0.33 (37%) in r²SCAN+rVV10, 0.18 (21%) in optB88-vdW and 0.27 (30%) in RPBE. These are too few for a pass.", "A lower arrangement may exist. A fragment that is no step's reactant has seldom had such a start.", "Of 161 random states and tops on covered faces, a search twice as long from another seed found one lower by over 0.1 eV for 29 (18%), by 1.12 eV at most, and only a higher one for 25. It found one for 1 of the 2 that had none.", "In 14 random cases with no spin in the narrower cells, VASP's r²SCAN+rVV10 gave the saddles' heights over their two ends within 0.008 eV of this program's on average (1.0% of their mean size), and 0.04 eV at worst."], "outcome": "The top is a saddle that was converged on DFT's forces, with a negative curvature along its mode. DFT relaxations from its two sides gave the structures before and after it. Those could stop at 0.05 eV/Å, so either may be a shelf and no true minimum.", "top_above_the_reactants_eV": {"covered": {"rev-vdW-DF2": 1.97, "r²SCAN+rVV10": 2.07, "optB88-vdW": 1.98, "RPBE": 2.71, "range": "0.74 eV, 34% of their mean size (0.10 eV without RPBE)"}, "clean": {"rev-vdW-DF2": 0.03, "r²SCAN+rVV10": -0.23, "optB88-vdW": 0.07, "RPBE": 0.45}}, "top_above_the_free_molecule_eV": {"covered": {"rev-vdW-DF2": 1.46, "r²SCAN+rVV10": 1.33, "optB88-vdW": 1.32, "RPBE": 2.87, "range": "1.55 eV, 89% of their mean size (0.14 eV without RPBE)", "signs": "agree"}, "clean": {"rev-vdW-DF2": -0.53, "r²SCAN+rVV10": -0.85, "optB88-vdW": -0.63, "RPBE": 0.43}}, "rise_of_the_top_from_the_clean_face_eV": {"rev-vdW-DF2": 1.99, "r²SCAN+rVV10": 2.18, "optB88-vdW": 1.95, "RPBE": 2.44, "range": "0.49 eV, 23% of their mean size (0.23 eV without RPBE)", "signs": "agree"}, "rates": {"about": "By transition-state theory, at kT/h over the highest in free energy of the top and the two sides, with no tunnelling, diffusion or count of equivalent paths. Where two fragments meet, a constant is per site, and is to be multiplied by both coverages. The adsorbate's atoms vibrate harmonically on a rigid slab, with imaginary modes and those under 50 cm⁻¹ raised to that, which understates the entropy of what is loosely bound. They leave out the layer's own vibrations and the entropy of its arrangements. The products apart have no energy here, so no rise to them is counted.", "°C": [200, 300, 400], "forward": {"rev-vdW-DF2_zero_point_change_to_the_top_eV": -0.02, "rev-vdW-DF2_prefactor_over_the_top_at_300_°C_per_s": "7.1e+11", "log10_rate_constant_per_s": {"rev-vdW-DF2": [-8.9, -5.3, -2.7], "r²SCAN+rVV10": [-10.0, -6.2, -3.5], "optB88-vdW": [-9.1, -5.4, -2.9], "RPBE": [-16.8, -11.8, -8.3], "range": [7.9, 6.5, 5.6], "range_without_RPBE": [1.1, 0.9, 0.8]}}, "from_the_gas": {"about": "Of an ideal gas that is trapped at every collision, and then either leaves or takes this step, on 15 sites a nm². It assumes a free way to where the path begins, which may be a ready hole in the layer, so the real chance may be orders of magnitude lower.", "collisions_per_site_and_s_at_10_Pa": [4900.0, 4400.0, 4100.0], "log10_chance_per_collision_if_the_way_in_is_free": {"rev-vdW-DF2": [-20.7, -17.8, -15.7], "r²SCAN+rVV10": [-19.3, -16.6, -14.7], "optB88-vdW": [-19.3, -16.6, -14.7], "RPBE": [-35.7, -30.2, -26.3], "range": [16.4, 13.6, 11.6], "range_without_RPBE": [1.4, 1.2, 1.0]}}}, "in_rev-vdW-DF2": {"apart": {"WOF4*": "it lies clear of the slab", "F*": "F to 1 Si"}, "along_the_path": {"before": {"eV_against_the_top_on_the_structures_mesh": -0.22, "parting_W1–F3_Å": 1.9, "bonded": "W to 1 Si"}, "top": {"eV_against_the_top_on_the_structures_mesh": 0.0, "parting_W1–F3_Å": 2.04, "bonded": "W to 1 Si; F to 1 Si"}, "after": {"eV_against_the_top_on_the_structures_mesh": -0.95, "parting_W1–F3_Å": 3.38, "bonded": "W to 1 Si; F to 1 Si"}}, "at_the_top": {"bonds_to_the_slab_Å": {"W1–Si(s)": [2.9], "F3–Si(s)": [2.22]}, "own_bonds_Å": {"W1–F2": 1.85, "W1–F3": 2.04, "W1–F4": 1.87, "W1–F5": 1.84, "W1–O6": 1.7}, "bader_charge_e": -0.24, "bader_charges_e": {"W1": 2.96, "F2": -0.58, "F3": -0.73, "F4": -0.6, "F5": -0.57, "O6": -0.73}, "work_function_eV": {"the_layer_alone": 6.47, "with_it": 6.51}, "wavenumbers_cm-1": "38i 39 43 76 82 125 194 210 220 266 277 297 312 377 649 672 706 995", "to_the_nearest_spectators_Å": ["F3–F(l) 2.49", "F2–F(l) 2.58", "F3–F(l) 2.73"], "structure_Å": "W1 0.00 0.00 2.45; F2 -0.01 -1.85 2.32; F3 -1.23 0.10 0.82; F4 0.54 1.75 2.09; F5 1.41 -0.13 3.62; O6 -1.36 0.27 3.43; Si(s) 1.40 -0.37 -0.07; Si(s) -0.96 0.54 -1.33; F(l) -0.10 1.96 -0.38; F(l) -1.64 -2.96 0.66; F(l) -3.44 -1.22 -0.10"}}, "notes": ["WOF4* is bound differently on the clean face (W to 1 Si), so the two faces' values are of unlike states.", "On the clean face, the saddle's mode hardly changes the reacting W–F distance, so it's mainly another motion, such as a turn, a slide or an approach to the slab.", "The two faces' tops are bound in unlike ways, so their difference includes a change of path.", "Where a top lies below the reactants or the products, the barrier is only the rise to the higher of those.", "In RPBE the reactant lies above the free molecule at this structure, so barriers and rates from that state mean little there."], "doubts": ["Some of these results are doubtful; see the notes after them."], "notes_on_the_results": {"doubts": ["WOF4*, with the layer, moves an atom of the slab by about 1.49 Å, so it doesn't simply lie on the face as that was cut.", "F*, with the layer, moves an atom of the slab by about 1.77 Å, so it doesn't simply lie on the face as that was cut.", "The top, with the layer, moves an atom of the slab by about 1.35 Å, so it doesn't simply lie on the face as that was cut."]}, "run_times": ["a search for a fragment's layers with the learned potential PET-MAD (113 atoms): 4,293 s on 16 vCPUs (AMD EPYC).", "anneals by molecular dynamics, and relaxations with a learned potential, and not DFT (102 atoms): 101 s on one shared H100.", "relaxations with a learned potential, and not DFT (102 atoms): 2 s on one shared H100.", "rev-vdW-DF2 relaxation of a slab in our DFT code, 5 runs (102 atoms): 96 to 175 s each on 16 vCPUs (AMD EPYC, Intel Xeon).", "rev-vdW-DF2 single point on a slab in our DFT code, with a search for lower electronic states, 3 runs (102 atoms): 28 to 283 s each on 16 vCPUs (AMD EPYC).", "a search for a fragment's poses with the learned potential PET-MAD (90 atoms): 1,081 s on 16 vCPUs (AMD EPYC).", "a search for a step's saddles with the learned potential PET-MAD, 2 runs (90 to 108 atoms): 1,790 to 2,298 s each on 16 vCPUs (AMD EPYC, Intel Xeon).", "a search for a fragment's poses among spectators with the learned potential PET-MAD (108 atoms): 1,421 s on 16 vCPUs (AMD EPYC).", "rev-vdW-DF2 search for a saddle and its ends in our DFT code, with the learned potential PET-MAD choosing the steps (108 atoms): 2,005 s on 16 vCPUs (Intel Xeon).", "r²SCAN+rVV10 single point on a slab in our DFT code, with a search for lower electronic states, 2 runs (102 to 108 atoms): 134 to 179 s each on 16 vCPUs (AMD EPYC, Intel Xeon).", "optB88-vdW single point on a slab in our DFT code, with a search for lower electronic states, 2 runs (102 to 108 atoms): 48 to 49 s each on 16 vCPUs (AMD EPYC, Intel Xeon).", "RPBE single point on a slab in our DFT code, with a search for lower electronic states, 2 runs (102 to 108 atoms): 51 to 96 s each on 16 vCPUs (Intel Xeon).", "rev-vdW-DF2 single point on a slab in our DFT code, with a search for lower electronic states (108 atoms): 153 s on 32 vCPUs (AMD EPYC).", "rev-vdW-DF2 force constants of an adsorbate by finite differences in our DFT code (108 atoms): 1,199 s on 16 vCPUs (AMD EPYC)."]}